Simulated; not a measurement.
{"formula": "Fe2Ti3V(PO4)6", "space_group": "P1", "property": "band gap and magnetic moments under pressure", "method": {"name": "r²SCAN+U (U = 2.5 eV on Fe, 1.4 eV on Ti and 1 eV on V), from cells of slightly less and more volume with the shape and atoms relaxed, at 0 K", "program": "dft", "known_error": "In our tests of r²SCAN on nine mostly stiff crystals without moments, the gap's dE/d ln V was on average 1.0 eV from the measured one and its dE/dP 7 meV per GPa, though a soft crystal's error per GPa can be many times that, and those tests say nothing of a magnet's slopes."}, "notes": ["The remaining notes are on the crystal's structure and ground state.", "In our tests on oxides, the gap in r²SCAN with a U missed measured ones by 0.5 eV on average, and was about as often too wide as too narrow.", "r²SCAN+U can choose the wrong magnetic order, or give one to a crystal that really has none.", "With a U, an order of the d orbitals can distort a crystal far more than it really does."], "caution": "The crystal's structure or ground state is in some doubt; see the notes after the results.", "structure": {"cell": {"a": 8.43, "b": 8.528, "c": 8.538, "alpha": 60.52, "beta": 60.88, "gamma": 60.9}, "sites": [["Fe", "1a", 0, 0, 0], ["Fe", "1a", 0.4985, 0.4993, 0.4973], ["Ti", "1a", 0.1442, 0.1462, 0.1465], ["Ti", "1a", 0.3581, 0.3591, 0.3567], ["Ti", "1a", 0.855, 0.8543, 0.8535], ["V", "1a", 0.6404, 0.6393, 0.6402], ["P", "1a", 0.0402, 0.4567, 0.7516], ["P", "1a", 0.2509, 0.9562, 0.5461], ["P", "1a", 0.4523, 0.7536, 0.037], ["P", "1a", 0.5479, 0.2503, 0.9571], ["P", "1a", 0.7513, 0.0385, 0.4547], ["P", "1a", 0.9531, 0.5451, 0.2501], ["O", "1a", 0.0078, 0.3838, 0.1806], ["O", "1a", 0.0595, 0.2628, 0.9148], ["O", "1a", 0.088, 0.9339, 0.7407], ["O", "1a", 0.108, 0.5116, 0.3146], ["O", "1a", 0.1809, 0.0089, 0.3843], ["O", "1a", 0.2363, 0.4496, 0.593], ["O", "1a", 0.2549, 0.9155, 0.0603], ["O", "1a", 0.3128, 0.112, 0.5121], ["O", "1a", 0.3859, 0.1795, 0.0088], ["O", "1a", 0.4092, 0.762, 0.5538], ["O", "1a", 0.4464, 0.594, 0.2306], ["O", "1a", 0.4869, 0.6955, 0.8805], ["O", "1a", 0.5138, 0.3115, 0.112], ["O", "1a", 0.554, 0.4096, 0.7632], ["O", "1a", 0.5927, 0.2323, 0.4464], ["O", "1a", 0.6128, 0.8257, 0.9875], ["O", "1a", 0.6926, 0.8806, 0.4883], ["O", "1a", 0.7447, 0.0881, 0.9361], ["O", "1a", 0.7569, 0.5508, 0.4071], ["O", "1a", 0.8224, 0.9881, 0.6149], ["O", "1a", 0.8843, 0.4921, 0.6873], ["O", "1a", 0.9136, 0.0628, 0.2596], ["O", "1a", 0.9348, 0.7389, 0.0863], ["O", "1a", 0.9892, 0.6165, 0.8212]], "relaxed_in": "r²SCAN+U (U = 2.5 eV on Fe, 1.4 eV on Ti and 1 eV on V)", "starting_structure": "a calculated one from the Materials Project"}, "values": {"gap_slope_with_pressure_meV_per_GPa": null, "gap_slope_with_log_volume_eV": null, "least_direct_gap_slope_with_log_volume_eV": null, "log_moment_slope_with_log_volume": null, "hydrostatic_bulk_modulus_GPa": null}, "ground_state": {"method": "r²SCAN+U", "program": "dft", "energy_above_hull_meV_per_atom": 6, "band_gap_eV": 0.76, "magnetic_order": "ferrimagnetic", "kind_of_order_is_decided_in_this_method": false}, "notes_on_the_results": {"notes": ["Under pressure the cell's shape doesn't follow smoothly, so the numbers that follow may be far off, and don't count as results. With 2% less and more volume (steps of 0.02 in ln V), and the shape and atoms relaxed, in the same magnetic order, the pressure changes by +2.97 and −2.73 GPa, which is a bulk modulus of 142 GPa. Each 1% of volume changes a by 0.45%, b by 0.29% and c by 0.45%, and the angles too. The r²SCAN+U gap changes by −19 meV when squeezed and by +25 meV when stretched, so dE/d ln V is 1.11 eV and dE/dP is −7.8 meV per GPa. The least direct gap changes by −19 meV when squeezed and by +27 meV when stretched. Those make no single slope. The squeezed side alone gives a dE/d ln V of 0.96 eV and the stretched side 1.37, and neither counts as a result. The integral of the spin density's size, which is 0.31 μB per atom, changes by −0.09% when squeezed and by +0.11% when stretched, so d ln m/d ln V is 0.05. The net moment doesn't change.", "The remaining notes are on the crystal's structure and ground state.", "The crystal's relaxation began in space group R3 with 36 atoms in the primitive cell, and didn't keep that symmetry.", "The magnetic order is undecided, since the lowest states are too close to rank with confidence."]}, "run_times": {"this_property": ["r²SCAN+U relaxation in a fixed cell, 11 runs (36 atoms, 108 k-points, spin-polarised): from 3.3 min (1 step) to 50 min (16 steps) on 16 vCPUs (AMD EPYC), summing to 3.5 h.", "r²SCAN+U single point with band energies, 3 runs (36 atoms, 108 k-points, spin-polarised): from 2.5 min (bands at 51 k-points) to 3.6 min (bands at 50 k-points) on 16 vCPUs (AMD EPYC), summing to 9.2 min.", "Together these used 59 vCPU-hours."]}}